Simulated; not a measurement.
{"formula": "TiP2Se6", "space_group": "R3", "property": "lattice thermal conductivity", "of": {"temperature_K": 600}, "method": {"name": "the phonons' Boltzmann equation with three-phonon, four-phonon and isotope scattering, and wave-like tunnelling between branches, on forces from r²SCAN+rVV10", "program": "The DFT code, phono3py 4.13 and FourPhonon 1.3, with our own scripts for the force constants", "known_error": "In our test of r²SCAN+rVV10 near 300 K on 14 crystals of layers or chains, and none of molecules, it was typically a factor of 1.4 from the measured value, and mostly too high."}, "notes": ["The crystal is taken as perfectly ordered, and any mixing of its elements on one kind of site, as in a solid solution, would usually lower the conductivity, and greatly if their masses differ widely.", "The conductivity is a mean over directions, for the perfect lattice as it is at 0 K, whether or not that survives to this temperature.", "The force constants were fitted to the forces in 158 randomly displaced supercells, with Born charges found by perturbation theory with r²SCAN.", "Across weak bonds the value is the least sure: in three layered crystals, other random supercells moved it by 11 to 24%, and the ratio of the best direction to the worst by up to 37%.", "The strongest bonds set the cubic forces' share, which says little of a loosely held atom.", "The carriers' medians are weighted by the heat that each mode carries, and that of the free path needn't be the product of the other two. These medians follow whichever modes still carry the heat, so more scattering can raise them.", "The carriers' speed along a direction is only its part that way, and the figures that name no direction are of the mean.", "Branches are counted from the lowest at each wavevector.", "The phonons' mesh has 1,089 wavevectors, and a listed mode's share of the heat is that of all its equivalent wavevectors together. The modes nearest Γ also stand for the longer waves that the mesh misses, so their shares, and those of the lowest frequencies, depend on the mesh.", "Tunnelling between branches is in the conductivity, and is left out of the shares of the heat and of the medians.", "An element's sites are numbered in the order in which the structure lists them.", "Wavevectors q are in the reciprocal axes of the conventional cell.", "The remaining notes are on the crystal's structure and ground state.", "The gap in r²SCAN+rVV10 is typically 20 to 30% too narrow, by our tests."], "values": {"conductivity_W_per_m_K": 1.9, "conductivity_by_axis_W_per_m_K": {"a": 2.6, "b": 2.6, "c": 0.54}, "isotopically_pure_conductivity_W_per_m_K": 1.9, "conductivity_in_100_nm_grains_W_per_m_K": 1.4, "conductivity_by_axis_within_one_100_nm_grain_W_per_m_K": {"a": 1.9, "b": 1.9, "c": 0.4}, "frequency_below_which_heat_is_carried_in_100_nm_grains_cm-1": {"50%": 41, "90%": 103}, "percent_of_heat_by_the_lowest_three_branches_in_100_nm_grains": 82, "lattice_thermal_diffusivity_mm2_per_s": 1.2, "isochoric_heat_capacity_MJ_per_m3_K": 1.57, "heat_carriers": {"median_free_path_nm": 22, "median_speed_km_per_s": 2.0, "median_lifetime_ps": 11, "percent_of_heat_capacity_that_carries_half_the_heat": 1.1}, "heat_carriers_along_the_best_direction": {"median_speed_km_per_s": 1.7, "median_lifetime_ps": 10.0, "percent_of_heat_capacity_that_carries_half_the_heat": 0.78}, "heat_carriers_along_the_worst_direction": {"median_speed_km_per_s": 1.3, "median_lifetime_ps": 20, "percent_of_heat_capacity_that_carries_half_the_heat": 0.17}, "frequency_below_which_heat_is_carried_cm-1": {"50%": 36, "90%": 88}, "percent_of_heat_by_frequency_cm-1": {"0 to 20": 12, "20 to 40": 45, "40 to 60": 25, "60 to 80": 6, "80 to 100": 3, "100 to 120": 4, "over 120": 4}, "percent_of_heat_by_branch": {"1": 19, "2": 30, "3": 39, "4": 1, "5": 1, "6": 1, "7 to 27": 10}, "modes_that_carry_the_most_heat": [{"branch": 3, "at": "q = (1/11, 0, 0)", "equivalent_wavevectors": 6, "frequency_cm-1": 21, "speed_km_per_s": 3.8, "lifetime_ps": 53, "percent_of_heat": 7.5}, {"branch": 3, "at": "q = (1/11, 0, 1/3)", "equivalent_wavevectors": 6, "frequency_cm-1": 23, "speed_km_per_s": 3.5, "lifetime_ps": 35, "percent_of_heat": 3.8}, {"branch": 3, "at": "q = (0, 1/11, 1/3)", "equivalent_wavevectors": 6, "frequency_cm-1": 23, "speed_km_per_s": 3.5, "lifetime_ps": 32, "percent_of_heat": 3.5}, {"branch": 2, "at": "q = (1/11, 0, 0)", "equivalent_wavevectors": 6, "frequency_cm-1": 13, "speed_km_per_s": 2.2, "lifetime_ps": 49, "percent_of_heat": 2.3}, {"branch": 3, "at": "q = (1/11, 1/11, 0)", "equivalent_wavevectors": 6, "frequency_cm-1": 35, "speed_km_per_s": 3.4, "lifetime_ps": 19, "percent_of_heat": 1.6}, {"branch": 3, "at": "q = (1/11, 1/11, 1/3)", "equivalent_wavevectors": 6, "frequency_cm-1": 36, "speed_km_per_s": 3.2, "lifetime_ps": 19, "percent_of_heat": 1.4}, {"branch": 2, "at": "q = (0, 1/11, 1/3)", "equivalent_wavevectors": 6, "frequency_cm-1": 16, "speed_km_per_s": 2.0, "lifetime_ps": 36, "percent_of_heat": 1.3}, {"branch": 3, "at": "q = (2/11, 0, 0)", "equivalent_wavevectors": 6, "frequency_cm-1": 41, "speed_km_per_s": 3.4, "lifetime_ps": 16, "percent_of_heat": 1.3}], "heat_capacity_weighted_anharmonic_linewidth_percent_of_frequency": 2.7, "that_linewidth_without_four_phonon_scattering_percent": 1.7, "cubic_forces_at_classical_thermal_displacements_percent_of_harmonic": 24, "four_phonon_percent_of_heat_carrying_phonons_scattering": 11, "tunnelling_percent_of_conductivity": 5}, "structure": {"cell": {"a": 6.348, "c": 19.896}, "sites": [["Ti", "3a", 0, 0, 0], ["P", "3a", 0, 0, 0.2775], ["P", "3a", 0, 0, 0.3873], ["Se", "9b", 0.0178, 0.3722, 0.7506], ["Se", "9b", 0.0202, 0.6453, 0.5817]], "relaxed_in": "r²SCAN+rVV10", "starting_structure": "a calculated one from the Alexandria database"}, "ground_state": {"method": "r²SCAN+rVV10", "program": "dft", "energy_above_hull_meV_per_atom": 0, "magnetic_order": "none"}, "notes_on_the_results": {"notes": ["The conductivity would be 13% higher without four-phonon scattering, and 3% lower in the relaxation-time approximation.", "Our own correction for the longest sound waves, which phono3py's mesh samples poorly, gives 10% of the conductivity.", "The grains' walls are taken to scatter every phonon. The conductivity in grains includes 0.10 W/(m K) of tunnelling, which was calculated again with the walls' scattering added to the modes' widths. The values by axis within one grain include tunnelling.", "Tunnelling isn't calculated again for the mean values without four-phonon scattering and with one isotope of each element, but is held at 0.10 W/(m K).", "By the fitted force constants, the lowest optical mode at Γ is 68 cm⁻¹, with 98% of its kinetic energy on Se (49% on Se1 and 49% on Se2); and the lowest mode of the waves that double the cell, at q = (0, 0, 3/2), is 22 cm⁻¹, moving the atoms mostly perpendicular to c, with 80% of its kinetic energy on Se (40% on Se1 and 40% on Se2) and 11% on P. Under 40 cm⁻¹ the fit can be off by tens of cm⁻¹, and can hide a weak instability. A mode can be low because its atoms are heavy, so these shares needn't show which atom is held most loosely.", "A separate calculation of its harmonic spectrum, by frozen waves, found no imaginary mode at its own wavevectors."]}, "run_times": {"this_property": ["Drawing of randomly displaced supercells: 2 s on 4 vCPUs (AMD EPYC).", "r²SCAN+rVV10 single point, 156 runs: from 8 s (27 atoms, 12 k-points) to 29 s (45 atoms, 18 k-points) on 16 vCPUs (AMD EPYC), summing to 36 min.", "r²SCAN+rVV10 single point, 6 runs (27 atoms, 9 k-points): 20 to 25 s each on 4 vCPUs (AMD EPYC), summing to 2.2 min.", "r²SCAN DFPT permittivity and Born charges with their ground state (9 atoms, 100 k-points, further k-points of its own for the field's response): 24 s on 16 vCPUs (AMD EPYC).", "phono3py and FourPhonon, phonon Boltzmann transport with three-phonon scattering and randomly sampled four-phonon processes, after a fit of force constants to given forces (9 atoms, 1,089 three-phonon q-points): 3.0 min on 16 vCPUs (Intel Xeon).", "Together these used 11 vCPU-hours."]}}